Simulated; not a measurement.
{"formula": "TlLuSe2", "space_group": "R-3m", "property": "orbital make-up of the electronic states", "method": {"name": "r²SCAN+rVV10, with Löwdin's projections of the states", "program": "our DFT code", "known_error": "In our tests on 61 crystals, our DFT code and VASP agreed within 0.05 eV on a centre and 1 point on a share nine times in ten, but another choice of orbitals often changes a share by 10 to 60% of itself, and typically moves a centre by 0.1 eV, or by 0.3 for an early metal's d and 0.7 for a metal's p."}, "notes": ["Our DFT code projects the states on free atoms' orbitals, made orthogonal by Löwdin's method, and our own script averages over energy, so counts and shares are approximate.", "A shell's centre is the mean energy of the middle 80% of its filled states, over all its element's atoms, and its marks are the means around their 10% and 90% points. Its count includes its share of the bonds, so a formally empty shell has one too.", "Energies are from the valence-band top, and states are counted down to −12 eV, or −17 for Tl 6s, Tl 6p, Lu 5d and Se 4p. A shell may have gaps between its marks, so its centre is a mean and needn't be a level. Weight in a distant band can pull a mark far out, and the centre too.", "The shares of the highest filled and the lowest empty state are means over any states that are degenerate with them. Those within 0.3 eV can differ, since a flatter band nearby can outweigh that state.", "The rest of the states lies in shells that aren't named, such as most elements' outer s, or in no orbital, as between the atoms. Most metals' empty p shells aren't projected on, so their neighbours' counts and shares take in part of that weight.", "The d shell of Lu is wide enough to take in part of the neighbours' states, so its weight in the filled states can be too high.", "r²SCAN puts Lu's filled 4f levels too high, so their centre is too shallow.", "These states are calculated without spin–orbit coupling, which would split Lu 4f, Se 4p and Tl 6p.", "The remaining notes are on the crystal's structure and ground state.", "The gap in r²SCAN+rVV10 is typically 20 to 30% too narrow, by our tests.", "With spin–orbit coupling a gap in r²SCAN+rVV10 is usually too narrow, so it needn't be nearer the real one than the gap without."], "values": {"filled_shells": {"Tl 6s": {"electrons_per_atom": 1.9, "centre_eV": -5.14, "lower_mark_eV": -6.7, "upper_mark_eV": -1.7}, "Tl 6p": {"electrons_per_atom": 0.9, "centre_eV": null, "lower_mark_eV": null, "upper_mark_eV": -2.4}, "Lu 5d": {"electrons_per_atom": 1.9, "centre_eV": null, "lower_mark_eV": null, "upper_mark_eV": -1.9}, "Lu 4f": {"electrons_per_atom": 14.0, "centre_eV": -5.2, "lower_mark_eV": -5.2, "upper_mark_eV": -5.2}, "Se 4p": {"electrons_per_atom": 4.6, "centre_eV": -2.9, "lower_mark_eV": -4.9, "upper_mark_eV": -1.6}}, "shares_within_0.3_eV_of_the_valence_band_top_percent": {"Se 4p": 76, "Tl 6s": 20, "Lu 5d": 1, "Tl 6p": 1, "Lu 4f": 1, "the rest": 2}, "shares_within_0.3_eV_of_the_conduction_band_bottom_percent": {"Tl 6p": 60, "Se 4p": 12, "Lu 5d": 11, "Tl 6s": 1, "the rest": 16}, "shares_of_the_highest_filled_state_percent": {"Se 4p": 77, "Tl 6s": 21, "Lu 4f": 1, "the rest": 1}, "shares_of_the_lowest_empty_state_percent": {"Tl 6p": 68, "Se 4p": 17, "the rest": 14}}, "structure": {"cell": {"a": 4.051, "c": 23.132}, "sites": [["Tl", "3a", 0, 0, 0], ["Lu", "3b", 0, 0, 0.5], ["Se", "6c", 0, 0, 0.234]], "relaxed_in": "r²SCAN+rVV10", "starting_structure": "a calculated one from the Materials Project"}, "ground_state": {"method": "r²SCAN+rVV10", "program": "our DFT code", "energy_above_hull_meV_per_atom": 0, "magnetic_order": "none"}, "notes_on_the_results": {"notes": ["Part of Tl 6p lies far down, among the s bands, which pull its lower mark down to −13.1 eV, and can pull its centre too, which comes out at −5.29 eV, so neither is given as a value.", "Part of Lu 5d lies far down, among the s bands, which pull its lower mark down to −13.0 eV, and can pull its centre too, which comes out at −4.30 eV, so neither is given as a value."]}, "run_times": {"this_property": ["Our DFT code, r²SCAN+rVV10 single point with density of states (4 atoms, 7×7×7 k-mesh, 16×16×16 k-mesh for the density of states): 12 s on 16 vCPUs (AMD EPYC)."]}}